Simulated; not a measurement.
{"step": "SiH2Cl* → SiH2* + Cl*", "face": "Ti₅Si₃(0001)", "about": "Part of a network of reactions for the thermal atomic layer deposition of Ti5Si3 on itself. The slab was cut from the crystal at rev-vdW-DF2's lattice (a = 7.444, c = 5.105 Å), and is 7.7 Å thick, with its lowest 53% of atoms held and Si and Ti outermost. In rev-vdW-DF2 it had the lowest surface energy of 13 endings of 3 low-index faces that aren't polar, each in its smallest cell, at chemical potentials midway between those of the film's equilibria with its two neighbouring solids. It's a magnet in rev-vdW-DF2, with up to 0.3 μB on an atom, and the learned potentials that proposed its structures take no spin. In rev-vdW-DF2's tests of this slab with Cl, CO and an adatom, a finer k-mesh than the energies' moved an energy of adsorption by up to 0.005 eV (0.2%), and more held layers by 0.08 eV (3.8%), where the percentages are of those energies' mean size. The moments lie in the slab's held underside, and the calculated crystal has none. They vary by a few μB a cell with the method and the k-mesh, at little cost in energy. r²SCAN+rVV10 would make the clean slab a stronger magnet, and 10 meV an atom lower than without spin, but that state isn't used.", "method": "Plane-wave PAW DFT in our DFT code. rev-vdW-DF2 made the structures and vibrations, from starts that learned potentials proposed, and r²SCAN+rVV10, optB88-vdW and RPBE are single points on those structures. optB88-vdW is close kin to rev-vdW-DF2, so their agreement shows little, and RPBE has no dispersion, so it binds large fragments too weakly. A star marks what is adsorbed. Each fragment is alone in its cell on a clean face, where a film that grows is crowded and rough. Energies are electronic, with no zero-point energy unless they say so. The slab is Ti54Si36, with its lowest 48 atoms held, in a cell of 1.44 nm² by 25 Å, with a dipole correction. Its k-mesh is 2×2 shifted for structures and 3×3 shifted for energies, which are extrapolated from a Gaussian smearing of 0.2 eV. Each energy had a search for lower electronic states. rev-vdW-DF2's also tested for a magnet, and the other methods have spin only where it found one. Wavenumbers are with the slab held still, so by the reduced mass the stretch of a bond to one of its atoms is too low, by up to about half where that atom is much the lighter. Reactants and products are each at their lowest found, and apart, from runs that aren't among those timed here. Atoms count as bonded within 1.22 times the sum of their covalent radii plus 0.1 Å, and hollows of different stacking aren't told apart.", "search": "The learned potential PET-MAD began 18 scans and 40 guesses with the bonds half made, and refined the lowest, which it also tried at 24 other places. Another learned potential climbed from 32 copies of the lowest tops. DFT tried 4 of the lowest paths, and a lower one may exist. Moves between sites and conformers are taken to be faster than the step. One calculator jumped between all these structures, which is the likely cause of any warning on its trajectory's energy.", "known_errors": ["Against 15 barriers of small molecules on Ru, Rh, Ir and NiAl, derived from measurements (three are those of functionals that match molecular beams, one of them RPBE), the mean absolute error was 0.41 eV (46% of the mean size) in rev-vdW-DF2, 0.50 (55%) in r²SCAN+rVV10, 0.35 (39%) in optB88-vdW and 0.16 (18%) in RPBE. On average rev-vdW-DF2 put the 7 from the gas 0.56 eV (77%) too low, the 5 splittings on the surface 0.29 eV (31%) too low and the 3 recombinations 0.28 eV (22%) too high. In rev-vdW-DF2, 29 differences between them of over 0.2 eV (0.87 on average) were 58% off, and 86% had the right sign. So rev-vdW-DF2 missed our pass mark (0.2 eV and 25%, with differences under 50% off and 85% right in sign). RPBE met it. Trends between faces are barely tested. No measured case had a halogen, a precursor or a large ligand, or was on Mo or a silicide.", "A random 162 steps were searched again on PET-MAD alone, about three times as hard and from another seed. In rev-vdW-DF2 its top was over 0.1 eV lower (about 14% of a typical barrier) in 24, and that much higher in 11. Only 10 of the lower ones were converged saddles that lead to the products, and those were at most 0.5 eV lower.", "As a test of the program alone, VASP made r²SCAN+rVV10 single points on the same structures for 1099 steps of smaller fragments without spin. Its barriers differed from our DFT code's by a mean 0.004 eV (0.6% of their mean size), and by at most 0.03."], "outcome": "The top is a saddle that was converged on DFT's forces, with a negative curvature along its mode. DFT relaxations from its two sides gave the structures before and after it. Those could stop at 0.05 eV/Å, so either may be a shelf and no true minimum.", "top_above_the_reactants_eV": {"rev-vdW-DF2": 0.42, "r²SCAN+rVV10": 0.57, "optB88-vdW": 0.38, "RPBE": 0.54, "range": "0.19 eV, 40% of their mean size (0.19 eV without RPBE)"}, "reaction_energy_eV": {"rev-vdW-DF2": -1.08, "r²SCAN+rVV10": -1.09, "optB88-vdW": -1.06, "RPBE": -0.85, "range": "0.24 eV, 24% of their mean size (0.03 eV without RPBE)", "signs": "agree"}, "rates": {"about": "By transition-state theory, at kT/h over the highest in free energy of the top and the two sides, with no tunnelling, diffusion or count of equivalent paths. Where two fragments meet, a constant is per site, and is to be multiplied by both coverages. The adsorbate's atoms vibrate harmonically on a rigid slab, with imaginary modes and those under 50 cm⁻¹ raised to that, which understates the entropy of what is loosely bound.", "°C": [200, 300, 400], "forward": {"rev-vdW-DF2_zero_point_change_to_the_top_eV": -0.01, "rev-vdW-DF2_prefactor_over_the_top_at_300_°C_per_s": "5.1e+12", "log10_rate_constant_per_s": {"rev-vdW-DF2": [8.4, 9.1, 9.7], "r²SCAN+rVV10": [6.8, 7.8, 8.5], "optB88-vdW": [8.8, 9.5, 9.9], "RPBE": [7.1, 8.1, 8.8], "range": [2.0, 1.7, 1.4], "range_without_RPBE": [2.0, 1.7, 1.4]}}, "backward": {"rev-vdW-DF2_zero_point_change_to_the_top_eV": 0.0, "rev-vdW-DF2_prefactor_over_the_top_at_300_°C_per_s": "1.4e+13", "log10_rate_constant_per_s": {"rev-vdW-DF2": [-2.8, 0.0, 1.9], "r²SCAN+rVV10": [-4.5, -1.4, 0.8], "optB88-vdW": [-2.2, 0.5, 2.4], "RPBE": [-1.6, 1.0, 2.8], "range": [2.9, 2.4, 2.0], "range_without_RPBE": [2.3, 1.9, 1.6]}}}, "in_rev-vdW-DF2": {"apart": {"SiH2Cl*": "Si to 3 Ti; Cl to 1 Ti", "Cl*": "Cl to 3 Ti", "SiH2*": "Si to 3 Ti; H to 1 Ti (×2)"}, "along_the_path": {"before": {"eV_against_the_top_on_the_structures_mesh": -0.08, "parting_Si1–Cl4_Å": 2.3, "bonded": "Si to 3 Ti; H to 3 Ti; H to 1 Ti; Cl to 1 Ti"}, "top": {"eV_against_the_top_on_the_structures_mesh": 0.0, "parting_Si1–Cl4_Å": 2.87, "bonded": "Si to 1 Si and 2 Ti; H to 3 Ti; H to 1 Ti; Cl to 1 Ti"}, "after": {"eV_against_the_top_on_the_structures_mesh": -0.04, "parting_Si1–Cl4_Å": 3.49, "bonded": "Si to 1 Si and 2 Ti; H to 3 Ti; H to 1 Ti; Cl to 1 Ti"}}, "at_the_top": {"bonds_to_the_slab_Å": {"Si1–Ti(s)": [2.52, 2.72], "Si1–Si(s)": [2.77], "H2–Ti(s)": [1.94, 1.95, 1.95], "H3–Ti(s)": [2.03], "Cl4–Ti(s)": [2.31]}, "own_bonds_Å": {"Si1–H2": 1.74, "Si1–H3": 1.56}, "bader_charge_e": -1.15, "bader_charges_e": {"Si1": 0.83, "H2": -0.73, "H3": -0.64, "Cl4": -0.61}, "work_function_eV": {"clean": 4.54, "with_it": 4.76}, "d_band_centre_of_the_bonded_atoms_when_clean_eV": 0.95, "moment_of_the_cell_μB": {"clean": 2.07, "with_it": 2.39}, "largest_move_of_a_slab_atom_Å": 0.32, "wavenumbers_cm-1": "82i 84 99 205 220 267 528 851 954 1130 1319 1760", "structure_Å": "Si1 0.00 0.00 1.84; H2 -0.15 -0.84 0.33; H3 -1.56 -0.01 1.82; Cl4 -0.24 -2.80 2.43; Ti(s) -1.80 0.06 -0.20; Ti(s) 1.48 0.06 -0.20; Si(s) -0.15 2.03 -0.03; Ti(s) -0.16 -2.78 0.11"}}, "doubts": ["Some of these results are doubtful; see the notes after them."], "notes_on_the_results": {"doubts": ["SiH2Cl* has no spin in r²SCAN+rVV10, which would make the slab a stronger magnet. Its energy includes rev-vdW-DF2's change with spin less the clean slab's, of -0.01 eV.", "SiH2Cl* had the program's warning on its electronic state: unconfirmed state.", "Cl* has no spin in r²SCAN+rVV10, which would make the slab a stronger magnet. Its energy includes rev-vdW-DF2's change with spin less the clean slab's, of -0.03 eV.", "Cl* had the program's warning on its electronic state: unconfirmed state.", "SiH2* has no spin in r²SCAN+rVV10, which would make the slab a stronger magnet. Its energy includes rev-vdW-DF2's change with spin less the clean slab's, of -0.01 eV.", "SiH2* had the program's warning on its electronic state: unconfirmed state.", "The top has no spin in r²SCAN+rVV10, which would make the slab a stronger magnet. Its energy includes rev-vdW-DF2's change with spin less the clean slab's, of -0.01 eV.", "The top had the program's warning on its electronic state: unconfirmed state."]}, "run_times": ["a search for a fragment's poses with the learned potential PET-MAD (94 atoms): 177 s on 16 vCPUs (Intel Xeon).", "a search for a step's saddles with the learned potential PET-MAD (94 atoms): 1,480 s on 16 vCPUs (Intel Xeon).", "rev-vdW-DF2 search for a saddle and its ends in our DFT code, with the learned potential PET-MAD choosing the steps, 2 runs (94 atoms): 1,414 to 3,633 s each on 16 vCPUs (AMD EPYC).", "rev-vdW-DF2 relaxation of a slab in our DFT code (90 atoms): 360 s on 16 vCPUs (AMD EPYC).", "rev-vdW-DF2 single point on a slab in our DFT code, with a search for lower electronic states, 5 runs (90 to 94 atoms): 38 to 9,352 s each on 16 vCPUs (AMD EPYC, Intel Xeon).", "r²SCAN+rVV10 single point on a slab in our DFT code, with a search for lower electronic states, 2 runs (90 to 94 atoms): 334 to 529 s each on 16 vCPUs (Intel Xeon).", "optB88-vdW single point on a slab in our DFT code, with a search for lower electronic states, 2 runs (90 to 94 atoms): 889 to 1,417 s each on 16 vCPUs (AMD EPYC, Intel Xeon).", "RPBE single point on a slab in our DFT code, with a search for lower electronic states, 2 runs (90 to 94 atoms): 959 to 1,175 s each on 16 vCPUs (AMD EPYC, Intel Xeon).", "searches for saddles and their ends with a learned potential, and not DFT (94 atoms): 26 s on one shared H100.", "rev-vdW-DF2 force constants of an adsorbate by finite differences in our DFT code (94 atoms): 1,993 s on 16 vCPUs (Intel Xeon)."]}